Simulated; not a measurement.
{"material": "amorphous Al₈₂Y₁₈ oxide", "nominal_atomic_percent": {"Al": 32.8, "O": 60.0, "Y": 7.2}, "how_its_cells_were_made": "The learned potential PET-MAD-S 1.6 cooled 6 melts of about 100 atoms (starting temperature 3000 to 3600 K) at 66 to 79 K/ps, with its pressure corrected to DFT's, to 45% of their starting temperature, and then to 300 K in a few ps. VASP, in r²SCAN+rVV10 without spin, then relaxed each glass's atoms and volume at 0 K. Springs kept the hot anions from pairing. So fast a quench leaves more disorder than a real glass has, and the composition may really crystallise or unmix.", "cell": "Number 3 of 6. One cell's values scatter about the glass's.", "atoms_in_the_cell": {"Al": 33, "O": 60, "Y": 7}, "structure": {"method": "A learned potential's quench, last relaxed in r²SCAN+rVV10 by our DFT code.", "cubic_cell_side_angstrom": 10.554, "positions_angstrom": {"Al": [[3.82, 5.14, 9.83], [6.48, 9.78, 9.2], [9.66, 1.28, 0.96], [2.87, 7.4, 0.83], [5.07, 5.65, 6.73], [1.09, 4.39, 9.28], [1.01, 0.44, 9.81], [2.16, 1.67, 4.12], [9.12, 9.27, 2.97], [1.31, 7.49, 3.38], [9.9, 7.88, 5.52], [2.53, 1.44, 1.32], [6.39, 0.52, 1.44], [6.28, 10.03, 4.37], [8.24, 6.52, 1.64], [0.29, 5.1, 6.85], [8.34, 1.27, 3.75], [2.66, 4.38, 2.32], [3.58, 0.38, 8.94], [7.62, 4.29, 6.38], [5.23, 3.23, 1.11], [9.58, 2.19, 8.31], [3.02, 4.99, 5.0], [0.03, 8.75, 0.85], [9.16, 4.13, 10.44], [4.05, 7.89, 8.69], [3.74, 9.62, 3.15], [10.32, 0.31, 5.83], [7.19, 8.29, 6.86], [7.38, 0.94, 6.66], [8.0, 3.73, 2.51], [5.63, 8.2, 1.15], [3.59, 8.13, 5.53]], "O": [[4.75, 9.58, 8.77], [8.01, 0.82, 2.07], [6.88, 2.67, 6.6], [0.45, 9.26, 9.82], [0.9, 1.57, 0.74], [9.33, 4.53, 6.13], [10.13, 10.2, 1.74], [8.83, 2.91, 3.83], [2.48, 8.56, 4.16], [4.84, 9.0, 4.58], [1.54, 3.07, 3.14], [0.61, 5.86, 8.41], [5.86, 1.78, 0.36], [3.94, 6.44, 5.3], [0.45, 3.25, 8.01], [9.17, 1.24, 6.84], [4.0, 8.39, 1.84], [10.24, 8.07, 3.81], [8.46, 3.4, 8.98], [1.36, 7.86, 1.63], [7.34, 8.34, 8.61], [0.48, 6.7, 6.01], [3.1, 5.61, 0.92], [8.25, 7.42, 5.79], [9.43, 0.04, 4.3], [6.55, 4.95, 5.12], [9.11, 7.99, 1.46], [4.37, 6.1, 8.37], [8.19, 5.58, 0.17], [5.79, 7.32, 6.57], [5.34, 0.02, 2.78], [1.68, 5.74, 3.41], [2.94, 0.33, 0.02], [2.61, 7.68, 9.69], [4.32, 1.77, 8.21], [6.47, 9.62, 0.44], [4.14, 4.17, 6.29], [6.86, 1.16, 4.65], [3.49, 2.96, 1.38], [2.75, 4.01, 9.09], [5.38, 4.38, 10.3], [1.54, 4.33, 5.78], [1.05, 1.38, 5.44], [3.07, 8.32, 7.17], [6.89, 9.86, 6.16], [10.42, 9.25, 6.51], [8.67, 5.34, 2.87], [1.91, 0.58, 8.27], [3.88, 4.37, 3.59], [2.65, 0.5, 2.85], [8.85, 2.96, 1.15], [9.79, 1.08, 9.66], [5.11, 7.41, 10.24], [7.02, 0.7, 8.43], [0.26, 4.46, 0.2], [6.28, 3.45, 2.5], [7.45, 8.95, 3.57], [3.59, 1.84, 5.1], [6.57, 4.94, 7.67], [6.56, 6.97, 2.0]], "Y": [[6.68, 6.25, 9.34], [2.57, 2.54, 7.07], [6.15, 2.74, 8.77], [10.51, 4.33, 4.1], [1.07, 8.03, 8.05], [5.35, 3.02, 4.66], [6.48, 6.93, 4.3]]}}, "density": {"method": "The volume that VASP's r²SCAN+rVV10 gave after the learned potential's quench.", "known_error": "It was 4% from the measured density (root mean square) in 45 oxide glasses and dense films.", "g_per_cm3": 3.49}, "thermal_conductivity": {"method": "Calculated by the harmonic theory of Allen and Feldman, in r²SCAN+rVV10 without spin, by our plane-wave PAW DFT code. That relaxed the cell's atoms again at its volume, to 0.003 eV/Å, and found its force constants by perturbation theory, at 500 eV and Γ. They were interpolated to 4×4×4 wavevectors, with the long-ranged forces of the Born charges. A mode's diffusivity sums its couplings to the others by the heat flux, and we gave that sum's delta function a Gaussian's standard deviation of 1.4 meV, which is four spacings of the lower half of the modes. The modes have Bose–Einstein statistics, and the structure is frozen at every temperature. Anharmonicity, the long free paths of sound waves, any electrons' heat and a film's interfaces are left out.", "known_error": "It usually reads low, and it failed its check on films. For about 55 bulk oxide glasses at room temperature, it gave a median 0.8 of the measured value, and 0.65 to 1.1 for eight in ten. About a quarter of those were measured as diffusivities, which we multiplied by our own heat capacities. For 19 oxide and nitride films the median was 0.8 too, but that range was 0.5 to 1.6, and it predicted the changes between one laboratory's films no better than assuming none. In–Zn and In–Ga–Zn oxides read 0.45 to 0.75, and no oxide of Hf or Zr could be checked. Other temperatures are nearly unchecked, and the cold values can be much lower still, as Si₃N₄'s was at 100 K.", "at_300_k_w_per_m_k": 1.17, "along_x_y_and_z_at_300_k_w_per_m_k": [1.14, 1.21, 1.17], "by_temperature_w_per_m_k": {"100 K": 0.486, "150 K": 0.743, "200 K": 0.933, "250 K": 1.07, "300 K": 1.17, "400 K": 1.31, "500 K": 1.38, "600 K": 1.43}}, "dielectric_response": {"method": "Perturbation theory in r²SCAN+rVV10 by our DFT code, on a shifted 2×2×2 mesh, with the ions' part from the harmonic modes at Γ. One soft mode can dominate that part in a cell.", "known_error": "These weren't themselves checked against measurements. In 356 oxide cells both constants were a median 2% above those of a method in VASP, whose static constant erred by about 25% against measured oxides. That one was 1.6 to 1.8 times too high for five of nine films with much La or Zr, and only 0.4 to 0.6 of the four highest measured constants, those of Nb₂O₅, SrTa₂O₆, LaLuO₃ and a bismuth borate.", "electronic_dielectric_constant": 2.95, "static_dielectric_constant": 9.3, "mean_born_charges_e": {"Al": 2.7, "O": -1.91, "Y": 3.61}}, "run_times": ["r²SCAN+rVV10 relaxation, perturbation theory with a field and Allen–Feldman sums in our DFT code (100 atoms): 356 s on 16 vCPUs (AMD EPYC)."]}